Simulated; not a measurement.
{"formula": "Ag2Ga2Sn", "space_group": "P4/mbm", "property": "Mössbauer parameters", "of": {"nucleus": "119Sn"}, "method": {"name": "r²SCAN", "program": "dft", "known_error": "In our tests its isomer shifts missed 27 measured ones by 0.12 mm/s on average, and its splittings were typically a quarter off, and too large for tin(II)."}, "notes": ["The parameters are for atoms at rest. Velocities are for the γ ray of 23.87 keV. The splitting has the sign of eQVzz, for the excited level's tabulated quadrupole moment Q of −132 mb (Stone, IAEA, INDC(NDS)-0833, 2021).", "The isomer shift is against CaSnO₃ or SnO₂, from the density at the nucleus by a straight line that is fitted to the measured shifts of 27 sites. How well it ranks similar crystals hasn't been tested.", "Spin–orbit coupling is left out, which can move the gradients at and beside Sn. In our tests it moved some heavy elements' by next to nothing, and Bi's in Bi₂Se₃ by over half.", "The remaining notes are on the crystal's structure and ground state.", "r²SCAN puts grey tin, the reference for Sn, about 0.1 eV per atom too far below white tin, the metal (against the real difference in Mehl et al., arXiv:2010.07168). So a metal's formation energy can be about 0.1 eV too high for each Sn atom, as our fit to measured intermetallics also finds, with a wide scatter. That changes its energy above the hull only where elemental Sn is a competing phase."], "structure": {"cell": {"a": 7.97, "c": 3.081}, "sites": [["Ag", "4g", 0.1279, 0.6279, 0], ["Ga", "4h", 0.3294, 0.8294, 0.5], ["Sn", "2a", 0, 0, 0]], "relaxed_in": "r²SCAN", "starting_structure": "a calculated one from the Alexandria database"}, "values": {"sites": {"Sn": {"isomer_shift_mm_per_s": 2.77, "quadrupole_splitting_mm_per_s": 0.64, "Vzz_1e21_V_per_m2": -7.67, "asymmetry": 0, "Vzz_axis": "along c (towards a neighbouring Sn)"}}}, "ground_state": {"method": "r²SCAN", "program": "dft", "energy_above_hull_meV_per_atom": 161, "magnetic_order": "none"}, "notes_on_the_results": {"notes": ["By Löwdin's projections, Sn's valence shell holds 1.60 s and 2.36 p electrons, of which the p orbital along the axis of Vzz holds 0.79 electrons, and the two across it 0.78 each on average. These counts move charge from anions to cations, so they compare only between sites with like neighbours, and to about 0.03 electron. In our tests an imbalance of under 0.2 electron followed the gradient poorly. In a few test crystals an s electron was worth about +3.6 mm/s of shift, and a p electron −0.4."]}, "run_times": {"this_property": ["r²SCAN single point with electric field gradients (10 atoms, 2,106 k-points): 24 s on 16 vCPUs (Intel Xeon).", "r²SCAN single point with electric field gradients (10 atoms, 936 k-points): 54 s on 4 vCPUs (Intel Xeon).", "r²SCAN single point (10 atoms, 450 k-points): 48 s on 4 vCPUs (Intel Xeon).", "Together these used 13 vCPU-minutes."]}}